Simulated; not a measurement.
{"fragment": "TiI4", "formula": "TiI4", "covered_by": "CH3*, 10 in the cell, or 7.1 a nm²", "face": "Al₃Ti(110)", "about": "Part of a network of reactions for the thermal atomic layer deposition of Al3Ti on itself. The slab was cut from the crystal at rev-vdW-DF2's lattice (a = 3.833, c = 8.610 Å), and is 8.1 Å thick, with its lowest 57% of atoms held and Al outermost. In rev-vdW-DF2 it had the lowest surface energy of 23 endings of 9 low-index faces that aren't polar, each in its smallest cell, at chemical potentials midway between those of the film's equilibria with its two neighbouring solids. In rev-vdW-DF2's tests of this slab with Cl, CO and an adatom, a finer k-mesh than the energies' moved an energy of adsorption by up to 0.03 eV (1.9%), a wider cell (where the site was the same) by 0.007 eV (0.5%), and more held layers by 0.07 eV (4.5%), where the percentages are of those energies' mean size.", "method": "Plane-wave PAW DFT in our DFT code. rev-vdW-DF2 made the structures and vibrations, from starts that learned potentials proposed, and r²SCAN+rVV10, optB88-vdW and RPBE are single points on those structures. optB88-vdW is close kin to rev-vdW-DF2, so their agreement shows little. RPBE has no dispersion, so it binds large fragments too weakly, to the slab and to each other. A star marks what is adsorbed. Energies are electronic, with no zero-point energy unless they say so. PET-MAD ran with D3 dispersion. The slab is Al66Ti18, with its lowest 48 atoms held, in a cell of 1.40 nm² by 30 Å, with a dipole correction. Its k-mesh is 2×2 shifted for structures and 3×3 shifted for energies, which are extrapolated from a Gaussian smearing of 0.2 eV. Each energy had a search for lower electronic states. rev-vdW-DF2's also tested for a magnet, and the other methods have spin only where it found one. In a bond or a structure the slab's atoms are marked (s) and the layer's (l), and z is from the slab's highest atom under the layer alone. Atoms count as bonded within 1.22 times the sum of their covalent radii plus 0.1 Å, and hollows of different stacking aren't told apart. Wavenumbers are with the slab held still, so by the reduced mass the stretch of a bond to one of its atoms is too low, by up to about half where that atom is much the lighter. The layer is held still too, so the stretch of a heavy atom's bond to one of its light atoms can be several times too low. The layer's copies are spectators, and whatever the equation names is added to them. Every structure has that same count, which stay whole on the slab but are arranged anew, and its energy is taken against the layer alone, as its own search arranged it, which needn't be the lowest way. What is added can squeeze the spectators into the rest of a small cell, which can cost more than on a wide face at this coverage. Only a metal atom that is added, bare or in a complex, may bond to spectators, and not if one of its ligands is their like. Any other bond to one counts as another species, and so as another step. Whether such a layer would form, or last at a process's temperature, isn't tested here.", "the_layer_alone_in_rev-vdW-DF2": {"copies_by_their_bonds": {"C to 1 Al": 10}}, "known_errors": ["Against 9 binding energies of H, O and small molecules on Ru, Rh and Ir, derived from measurements, the mean absolute error was 0.33 eV (29% of the mean size) in rev-vdW-DF2, 0.49 (43%) in r²SCAN+rVV10, 0.33 (29%) in optB88-vdW and 0.29 (25%) in RPBE. In rev-vdW-DF2, all of them were too strong. RPBE's error is mostly that of NH₃ and two alkanes, which it binds too weakly or not at all. In rev-vdW-DF2, 7 differences between them of over 0.2 eV (0.61 on average) were 25% off, and 100% had the right sign. So rev-vdW-DF2 missed our pass mark (0.2 eV and 25%, with differences under 50% off and 85% right in sign). Trends between faces are barely tested. No measured case had a halogen, a precursor or a large ligand, or was on Mo or a compound.", "In all 26 whole reactions that were checked against tabulated enthalpies (of metal halides, carbonyls and RuO₄), all four methods put the way from the gaseous precursor to the film too far uphill, by a mean 1.6 to 1.9 eV a molecule (47% to 57% of the mean size). Their spread doesn't show this error, and how it's shared among the steps is unknown.", "That check is of clean faces. Among spectators only two values were checked, water's binding among O on Ru and CO's barrier to burning among O on Rh (with 0.44 of a layer, against the measured 0.5), and the mean absolute error was 0.18 eV (20% of the mean size) in rev-vdW-DF2, 0.33 (37%) in r²SCAN+rVV10, 0.18 (21%) in optB88-vdW and 0.27 (30%) in RPBE. These are too few for a pass.", "A lower arrangement may exist. A fragment that is no step's reactant has seldom had such a start.", "Of 161 random states and tops on covered faces, a search twice as long from another seed found one lower by over 0.1 eV for 29 (18%), by 1.12 eV at most, and only a higher one for 25. It found one for 1 of the 2 that had none.", "In 14 random cases with no spin in the narrower cells, VASP's r²SCAN+rVV10 gave the saddles' heights over their two ends within 0.008 eV of this program's on average (1.0% of their mean size), and 0.04 eV at worst."], "search": "The learned potential PET-MAD relaxed 56 starts, and then 48 changes to the lowest. The starts brought the free molecule down onto the layer or into a hole in it, or took its poses from the clean face, so a lower form may lie behind a barrier. Some were set aside, as one of the slab's atoms left its site (6 starts); it broke up (3 starts). Another learned potential relaxed the lowest again. DFT relaxed 6 of the proposed structures.", "reaction": "TiI4(g) → TiI4*", "its_energy_eV": {"covered": {"rev-vdW-DF2": -0.44, "r²SCAN+rVV10": -0.47, "optB88-vdW": -0.62, "RPBE": 0.22, "range": "0.84 eV, 192% of their mean size (0.18 eV without RPBE)", "signs": "differ, but only by RPBE's"}, "clean": {"rev-vdW-DF2": -2.44, "r²SCAN+rVV10": -2.67, "optB88-vdW": -2.42, "RPBE": -1.05}}, "rise_from_the_clean_face_eV": {"rev-vdW-DF2": 2.0, "r²SCAN+rVV10": 2.2, "optB88-vdW": 1.79, "RPBE": 1.27, "range": "0.93 eV, 51% of their mean size (0.41 eV without RPBE)", "signs": "agree"}, "entrance": {"about": "A rough estimate of what it costs to get through the layer. PET-MAD pressed the molecule through the layer onto the slab and lifted it off in several ways, and DFT relaxed only the highest point of the lowest one or two, with the height of its centre held and springs that keep its bonds from stretching far, which can raise it. A point whose layer then moved by over 0.8 Å is passed over, so the easiest way in may be lower. It lay 2.8 Å from the slab. That is no saddle, it includes any rearranging of the layer, and the factor has no entropy. In rev-vdW-DF2 it takes 0.7 eV/Å to hold it there, so it's on a steep slope, and the top lies elsewhere.", "above_the_free_molecule_eV": {"rev-vdW-DF2": 1.15, "r²SCAN+rVV10": 0.96, "optB88-vdW": 1.3, "RPBE": 4.09, "range": "3.13 eV, 167% of their mean size (0.34 eV without RPBE)", "signs": "agree"}, "°C": [200, 300, 400], "log10_Boltzmann_factor": {"rev-vdW-DF2": [-12.2, -10.1, -8.6], "r²SCAN+rVV10": [-10.2, -8.4, -7.2], "optB88-vdW": [-13.8, -11.4, -9.7], "RPBE": [-43.6, -36.0, -30.6], "range": [33.4, 27.6, 23.4], "range_without_RPBE": [3.6, 3.0, 2.5]}}, "in_rev-vdW-DF2": {"bonded": "it lies clear of the slab", "bonded_on_the_clean_face": "Ti to 4 Al and 1 Ti; I to 1 Al (×4)", "bonds_to_the_slab_Å": "none, and the nearest contact is 5.56 Å", "own_bonds_Å": {"Ti1–I2": 2.55, "Ti1–I3": 2.55, "Ti1–I4": 2.56, "Ti1–I5": 2.55}, "bader_charge_e": "not given, as its basins were doubtful", "work_function_eV": {"the_layer_alone": 4.74, "with_it": 4.84}, "wavenumbers_cm-1": "6 7 11 19 20 21 49 50 61 62 63 151 310 315 318", "to_the_nearest_spectators_Å": ["I4–H(l) 3.22", "I2–H(l) 3.33", "I4–H(l) 3.44"], "structure_Å": "Ti1 0.00 0.00 6.05; I2 0.30 -2.46 5.42; I3 -2.30 0.83 5.33; I4 1.82 1.41 4.92; I5 0.23 0.25 8.58; H(l) 2.34 -0.69 2.53; H(l) -0.80 -1.66 2.38; H(l) -0.15 2.84 2.48"}, "notes": ["TiI4* is bound differently on the clean face (Ti to 4 Al and 1 Ti; I to 1 Al (×4)), so the two faces' values are of unlike states."], "doubts": ["Some of these results are doubtful; see the notes after them."], "notes_on_the_results": {"doubts": ["TiI4* on the clean face has a moment in r²SCAN+rVV10 that differs from rev-vdW-DF2's by over 2 μB, so that energy may include the slab's own magnetism.", "The layer itself may not last. In rev-vdW-DF2 a structure of it in which one of the slab's atoms left its site lay 0.38 eV lower, and was set aside."]}, "run_times": ["a search for a fragment's layers with the learned potential PET-MAD (172 atoms): 10,396 s on 16 vCPUs (AMD EPYC).", "anneals by molecular dynamics, and relaxations with a learned potential, and not DFT (124 atoms): 43 s on one shared H100.", "relaxations with a learned potential, and not DFT, 2 runs (124 to 129 atoms): 2 s each on one shared H100.", "rev-vdW-DF2 relaxation of a slab in our DFT code, 10 runs (124 to 129 atoms): 133 to 528 s each on 16 vCPUs (AMD EPYC, Intel Xeon).", "rev-vdW-DF2 single point on a slab in our DFT code, with a search for lower electronic states, 7 runs (124 to 129 atoms): 26 to 710 s each on 16 vCPUs (AMD EPYC, Intel Xeon).", "a search for a fragment's poses with the learned potential PET-MAD (89 atoms): 531 s on 16 vCPUs (AMD EPYC).", "a search for a fragment's poses among spectators with the learned potential PET-MAD (129 atoms): 990 s on 16 vCPUs (AMD EPYC).", "r²SCAN+rVV10 single point on a slab in our DFT code, with a search for lower electronic states, 4 runs (124 to 129 atoms): 123 to 296 s each on 16 vCPUs (AMD EPYC, Intel Xeon).", "optB88-vdW single point on a slab in our DFT code, with a search for lower electronic states, 4 runs (124 to 129 atoms): 45 to 75 s each on 16 vCPUs (AMD EPYC, Intel Xeon).", "RPBE single point on a slab in our DFT code, with a search for lower electronic states, 4 runs (124 to 129 atoms): 34 to 51 s each on 16 vCPUs (AMD EPYC).", "rev-vdW-DF2 force constants of an adsorbate by finite differences in our DFT code (129 atoms): 463 s on 16 vCPUs (AMD EPYC).", "rev-vdW-DF2 relaxation with a molecule's height held in our DFT code, with the learned potential PET-MAD choosing the steps, 2 runs (129 atoms): 335 to 534 s each on 16 vCPUs (AMD EPYC, Intel Xeon)."]}